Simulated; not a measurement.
{"formula": "Y2Zn2Ga", "space_group": "C2/m", "property": "Bader charges", "method": {"name": "r²SCAN, with Bader's analysis of the density", "program": "our DFT code", "known_error": "In our tests on over 100 crystals, our DFT code's and VASP's mean charges of an element differed by 0.01 e in the median, and by about 0.3 e at most, in perchlorates, where our DFT code's match a calculation with all the electrons."}, "notes": ["Sites are numbered by element in the order of the structure's list, and are given only where an element's atoms differ by 0.05 e or more.", "A Bader charge is not an oxidation state: in a salt it's usually smaller, and in an alloy it also counts how the atoms share the space.", "Our own script averages the atoms' charges, and gives any maximum of the density on a bond between two like atoms of a non-metal or metalloid to those atoms.", "Electrons between the atoms, as in an electride, count as an atom's unless the density has a maximum there."], "values": {"mean_charges_e": {"Y": 1.55, "Zn": -1.04, "Ga": -1.03}, "charges_of_unlike_sites_e": {"Y1": 1.59, "Y2": 1.52, "Zn1": -0.63, "Zn2": -1.44}, "mean_basin_volumes_Å3": {"Y": 17.7, "Zn": 23.8, "Ga": 23.7}}, "structure": {"cell": {"a": 10.54, "b": 4.327, "c": 10.562, "beta": 117.61}, "sites": [["Y", "4i", 0.0198, 0, 0.3368], ["Y", "4i", 0.1913, 0, 0.1039], ["Zn", "4i", 0.3601, 0, 0.4407], ["Zn", "4i", 0.4827, 0, 0.1149], ["Ga", "4i", 0.2739, 0, 0.661]], "relaxed_in": "r²SCAN", "starting_structure": "a calculated one from the Alexandria database"}, "ground_state": {"method": "r²SCAN", "program": "our DFT code", "energy_above_hull_meV_per_atom": 53, "magnetic_order": "none"}, "run_times": {"this_property": ["Our DFT code, r²SCAN single point with Bader charges (10 atoms, 480 k-points): 30 s on 16 vCPUs (Intel Xeon)."]}}